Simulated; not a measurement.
{"formula": "Mo2N", "space_group": "I4_1/amd", "property": "dilute substitutional solute", "of": {"solute": "Ru"}, "method": {"name": "r²SCAN supercell, relaxed in a fixed cell and corrected for its strain", "program": "dft", "known_error": "In pure non-magnetic metals, plain r²SCAN missed 22 measured heats of solution by 0.13 eV on average and up to 0.5, 32 changes of volume by 0.6 Å³ and up to 3.8, with transition metals' the worst, and 18 bindings with a vacancy by 0.07 eV and up to 0.2, and all three heats at saturation were 0.3 to 0.7 eV too high; no compound was checked."}, "notes": ["One atom of Ru took the place of one of Mo or N in a supercell of 72 atoms that repeats every 9.9 Å, and the atoms were relaxed in the fixed cell. Each of two unlike sites was calculated.", "No site between the atoms was calculated. Each relaxation kept its starting symmetry, so a lower form with less would have been missed. Zero-point motion and the entropy of vibrations are left out.", "The remaining notes are on the crystal's structure and ground state.", "A real form can lie above another if it is made at high pressure or temperature. DFT can also misrank two forms, as r²SCAN puts rutile above anatase, and hcp Co above bcc."], "caution": "The crystal's structure or ground state is in some doubt; see the notes after the results.", "values": {"replaces": "Mo", "heat_of_solution_from_its_element_eV": 0.86, "chemical_potential_of_the_replaced_atom_for_that_heat_from_its_element_eV": 0.0, "heat_of_solution_at_saturation_eV": 0.93, "change_of_volume_Å3_per_solute_atom": -0.8}, "structure": {"origin_choice": 2, "cell": {"a": 4.256, "c": 7.922}, "sites": [["Mo", "8e", 0, 0.25, 0.1386], ["N", "4a", 0, 0.75, 0.125]], "relaxed_in": "r²SCAN", "starting_structure": "a measured one from the Crystallography Open Database"}, "ground_state": {"method": "r²SCAN", "program": "dft", "energy_above_hull_meV_per_atom": 44, "magnetic_order": "none"}, "notes_on_the_results": {"notes": ["Its heat of solution on Mo is 0.86 eV, counted from hcp Ru (space group P6_3/mmc). That is for the growth of the host that favours the solute most, with a chemical potential, counted from the element at 0 K, of 0.00 eV for Mo, in equilibrium with solid Mo₅N₆ (structure by analogy). It would be 5.19 eV on N, in the growth that favours each. At saturation the heat on Mo is 0.93 eV, with chemical potentials, counted from the elements at 0 K, of −0.07 eV for Ru and 0.00 eV for Mo, in equilibrium with solid Mo₅N₆ (structure by analogy) and solid MoRu₃ from the Materials Project. The higher that is, the less dissolves. The host lies 44 meV per atom above its competing phases, which set the chemical potentials. Its own atoms' are on average that much higher, and one element's may be several times that, which would shift the heats.", "Relaxing moves the nearest atoms: 3 N by 0.06 to 0.20 Å inwards. By the cell's stress and the host's bulk modulus, each atom of Ru would shrink the crystal by 0.8 Å³, or 7% of a mean atom's volume. The Ru has next to no moment.", "The remaining notes are on the crystal's structure and ground state.", "Another structure of this formula, one built by analogy with a form of Tc₂N, in space group P6_3/mmc, lies 25 meV per atom below the crystal."]}, "run_times": {"this_property": ["Choice of a supercell: 2 s on 16 vCPUs (Intel Xeon).", "r²SCAN single point, 9 runs: from 18 s (6 atoms, 2,160 k-points) to 5.1 min (72 atoms, 180 k-points) on 16 vCPUs (AMD EPYC), summing to 26 min.", "r²SCAN relaxation in a fixed cell, 4 runs (72 atoms, 3×3×3 k-mesh): from 2.4 min (7 steps) to 5.3 min (14 steps) on 16 vCPUs (AMD EPYC), summing to 14 min.", "Together these used 11 vCPU-hours.", "Its runs, timed or not, include those on the perfect crystal, but not any shared ones behind its elements' energies and its competing phases."]}}